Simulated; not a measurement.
{"formula": "Cs2KAu3As2", "space_group": "R-3m", "property": "relaxed structure and formation energy", "method": {"name": "r²SCAN+rVV10", "program": "dft"}, "notes": ["A learned potential took the relaxation's first steps, and DFT finished it. No distortion of lower symmetry was looked for, except any that an order of spins or orbitals brings, so the crystal may be unstable against one.", "The values with spin–orbit coupling rest on a further run, with no atom moved. All the others leave it out.", "The hull is built from a list of measured and predicted phases of these elements, in the same method. Most of those were relaxed by a learned potential and then loosely by DFT, which in a few left the potential's cell as it was.", "In our tests the cohesive energies of 22 transition metals missed by 0.4 eV per atom on average, and a compound carries its elements' errors in proportion.", "The formation energy is relative to bcc Cs, bcc K, fcc Au and grey As.", "Our list of phases has no other structure of this formula, so none was compared.", "The gap in r²SCAN+rVV10 is typically 20 to 30% too narrow, by our tests."], "structure": {"cell": {"a": 6.469, "c": 20.896}, "sites": [["Cs", "6c", 0, 0, 0.4129], ["K", "3a", 0, 0, 0], ["Au", "9d", 0.5, 0, 0.5], ["As", "6c", 0, 0, 0.2457]], "relaxed_in": "r²SCAN+rVV10", "before_relaxation": {"source": "a calculated one, made by putting other elements into a structure from the Materials Project or the Crystallography Open Database and relaxing it with the learned potential PET-OMat", "space_group": "R-3m", "cell": {"a": 6.829, "c": 20.772}, "sites": [["Cs", "6c", 0, 0, 0.4111], ["K", "3a", 0, 0, 0], ["Au", "9d", 0.5, 0, 0.5], ["As", "6c", 0, 0, 0.2412]]}}, "values": {"formation_energy_eV_per_atom": -0.524, "energy_above_hull_meV_per_atom": 61, "cohesive_energy_eV_per_atom": 3.03, "band_gap_eV": 1.46, "gap_is_direct": false, "least_direct_gap_eV": 1.7, "density_g_per_cm3": 6.88, "volume_Å3_per_atom": 31.55, "magnetic_order": "none", "formation_energy_with_spin_orbit_eV_per_atom": -0.514, "band_gap_with_spin_orbit_eV": 1.38, "least_direct_gap_with_spin_orbit_eV": 1.66, "dimensions_of_bonding": 3, "is_polar": false, "nearest_neighbours_Å": {"Au–As": 2.49, "Cs–As": 3.49, "K–Au": 3.95}, "neighbours": {"Cs": "4 As (1 at 3.49 and 3 at 3.74 Å), 1 Cs at 3.64 Å, 6 Au at 3.71 Å and 3 K at 4.09 Å", "K": "6 Au at 3.95 Å and 6 Cs at 4.09 Å", "Au": "2 As at 2.49 Å (180° apart), 4 Au at 3.23 Å, 4 Cs at 3.71 Å and 2 K at 3.95 Å", "As": "3 Au at 2.49 Å and 4 Cs (1 at 3.49 and 3 at 3.74 Å)"}, "lowest_mixture_of_other_formulas": [{"formula": "Cs3Au3As2", "space_group": "R-3m", "share_of_atoms": 0.5, "formation_energy_eV_per_atom": -0.592, "structure_is_from": "OQMD"}, {"formula": "CsK2Au3As2", "space_group": "R-3m", "share_of_atoms": 0.5, "formation_energy_eV_per_atom": -0.577, "structure_is_by_analogy": true}], "energy_above_that_mixture_meV_per_atom": 61}, "notes_on_the_results": {"notes": ["No moments survive from a start with parallel spins.", "The band gap is indirect, from a point near k = (0.09, 0.45, 1) to the zone-boundary point k = (0, 0, 1.5). The least direct gap lies at the zone-boundary point k = (0, 0.5, 1). Here k is in the reciprocal axes of the conventional cell."], "on_the_method": {"known_error": "On compounds with a large volume per atom in our tests, it missed measured formation enthalpies by 0.06 eV per atom and volumes by 1.7% on average. Its competing phases and elements may have used any of our builds. Put on one zero, their energies agreed within 0.13 meV per atom in nine of ten, but about one magnetic run in fifty ended in another state."}}, "run_times": {"relaxation_and_ground_state": ["The learned potential PET-MAD, first guess at the structure, which DFT may not use (8 atoms): 9 s on 4 vCPUs (AMD EPYC).", "r²SCAN+rVV10 single point, 3 runs (8 atoms): from 7 s (25 k-points) to 13 s (50 k-points, spin-polarised) on 4 vCPUs (Intel Xeon), summing to 32 s.", "r²SCAN+rVV10 relaxation (8 atoms, 50 k-points, 6 steps): 14 s on 4 vCPUs (Intel Xeon).", "r²SCAN+rVV10 single point with band energies, 2 runs (8 atoms, 50 k-points): 15 s (bands at 34 k-points) and 22 s (bands at 49 k-points) on 4 vCPUs (Intel Xeon).", "r²SCAN+rVV10+SOC single point with band energies (8 atoms, 25 k-points, bands at 10 k-points): 5 s on 16 vCPUs (Intel Xeon).", "Together these used 7.5 vCPU-minutes."]}}